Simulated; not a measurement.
{"formula": "HfVCAs", "space_group": "P6_3mc", "property": "orbital make-up of the electronic states", "method": {"name": "r²SCAN, with Löwdin's projections of the states", "program": "our DFT code", "known_error": "In our tests on 61 crystals, our DFT code and VASP agreed within 0.05 eV on a centre and 1 point on a share nine times in ten, but another choice of orbitals often changes a share by 10 to 60% of itself, and typically moves a centre by 0.1 eV, or by 0.3 for an early metal's d and 0.7 for a metal's p."}, "notes": ["Our DFT code projects the states on free atoms' orbitals, made orthogonal by Löwdin's method, and our own script averages over energy, so counts and shares are approximate.", "A shell's centre is the mean energy of the middle 80% of its filled states, over all its element's atoms, and its marks are the means around their 10% and 90% points. Its count includes its share of the bonds, so a formally empty shell has one too.", "Energies are from the Fermi level, and states are counted down to −17 eV. A shell may have gaps between its marks, so its centre is a mean and needn't be a level. Weight in a distant band can pull a mark far out, and the centre too.", "Densities of states are of both spins, and are converged to about 5%, except beside narrow peaks and in dips. Those at the Fermi level are averaged over about 0.1 eV, so beside a steep edge they take in its tail.", "The rest of the states lies in shells that aren't named, such as most elements' outer s, or in no orbital, as between the atoms. Most metals' empty p shells aren't projected on, so their neighbours' counts and shares take in part of that weight.", "These states are calculated without spin–orbit coupling, which would split Hf 5d."], "values": {"filled_shells": {"Hf 5d": {"electrons_per_atom": 3.1, "centre_eV": null, "lower_mark_eV": null, "upper_mark_eV": -0.7}, "V 3d": {"electrons_per_atom": 3.8, "centre_eV": -2.49, "lower_mark_eV": -6.3, "upper_mark_eV": -0.5}, "C 2p": {"electrons_per_atom": 3.3, "centre_eV": -3.89, "lower_mark_eV": -5.7, "upper_mark_eV": -2.5}, "As 4s": {"electrons_per_atom": 1.6, "centre_eV": -11.55, "lower_mark_eV": -13.1, "upper_mark_eV": -8.3}, "As 4p": {"electrons_per_atom": 3.6, "centre_eV": -3.66, "lower_mark_eV": -6.1, "upper_mark_eV": -1.2}}, "states_at_the_fermi_level_per_eV_per_atom": 0.18, "mean_states_per_eV_per_atom_in_ranges_from_the_fermi_level": {"−1.5 to 0 eV": 0.45, "−0.3 to 0 eV": 0.22, "0 to 0.3 eV": 0.2, "0 to 1.5 eV": 0.67}, "shares_at_the_fermi_level_percent": {"V 3d": 58, "Hf 5d": 25, "As 4p": 9, "C 2p": 5, "As 4s": 1, "the rest": 3}, "states_at_the_fermi_level_per_eV_per_atom_of_its_element": {"Hf 5d": 0.18, "V 3d": 0.41, "C 2p": 0.034, "As 4s": 0.009, "As 4p": 0.062}}, "structure": {"cell": {"a": 3.27, "c": 11.845}, "sites": [["Hf", "2b", "1/3", "2/3", 0], ["V", "2b", "1/3", "2/3", 0.3099], ["C", "2a", 0, 0, 0.3958], ["As", "2b", "1/3", "2/3", 0.6694]], "relaxed_in": "r²SCAN", "starting_structure": "a calculated one from the Open Quantum Materials Database"}, "ground_state": {"method": "r²SCAN", "program": "our DFT code", "energy_above_hull_meV_per_atom": 59, "magnetic_order": "none"}, "notes_on_the_results": {"notes": ["Part of Hf 5d lies far down, among the s bands, which pull its lower mark down to −10.3 eV, and can pull its centre too, which comes out at −3.78 eV, so neither is given as a value.", "Within 1.5 eV of the Fermi level the density of states, per eV and atom and averaged over about 0.1 eV, is highest (1.56) at +1.30 eV. It stays above half of that from +0.93 to +1.43 eV. Within 1.5 eV of the Fermi level it is lowest (0.17) at +0.05 eV."]}, "run_times": {"this_property": ["Our DFT code, r²SCAN single point with density of states (8 atoms, 507 k-points, 3,174-point k-mesh for the density of states): 1.7 min on 4 vCPUs (Intel Xeon)."]}}